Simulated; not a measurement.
{"material": "A free film of polar orthorhombic (Pca2₁) ZrO2 with (111) faces, 5 layers of cations thick, at its crystal's own lattice, with 2 × (H2O taken up) on each face of the cell, with 1 × (H⁺ taken off on the polarisation's positive face and H⁺ added on its negative one) in the cell", "series": ["A free film of polar orthorhombic (Pca2₁) ZrO2 with (111) faces, 5 layers of cations thick, at its crystal's own lattice, with n × (H2O taken up) on each face of the cell, with 1 × (H⁺ taken off on the polarisation's positive face and H⁺ added on its negative one) in the cell. What changes is the number n.", "A free film of polar orthorhombic (Pca2₁) ZrO2 with (111) faces, 5 layers of cations thick, at its crystal's own lattice, with 2 × (H2O taken up) on each face of the cell. What changes is what cancels the polarisation's bound charge.", "A free film of a compound in the phase polar orthorhombic (Pca2₁) with (111) faces, 5 layers of cations thick, at its crystal's own lattice, with 2 × (H2O taken up) on each face of the cell, with 1 × (H⁺ taken off on the polarisation's positive face and H⁺ added on its negative one) in the cell. What changes is the compound."], "method": "Plane-wave PAW DFT in VASP 6.6.1, with static nuclei and a 600 eV cutoff, on a neutral periodic film of Zr20O44H8 with 14 Å of vacuum and a dipole correction. It was cut from the crystal's r²SCAN+rVV10 structure (indexed on a cell of 5.273, 5.062 and 5.085 Å at 90.0°, 90.0° and 90.0°), with a face of 7.175 × 7.310 Å at 60.8°. Energies are on a 1×2 k-mesh that is shifted off Γ. Levels are on a 2×2 one with Γ, which can miss a band's edge, and so are HSE06's energies, as differences from r²SCAN+rVV10's. One-shot HSE06 is HSE06's energy and levels on r²SCAN+rVV10's orbitals, without self-consistency. There is no vibrational energy, substrate or electrode. The learned potential PET-MAD, with an electrostatic term of ours, relaxed 1086 arrangements of a face on 1 cut of the crystal, with the inside held, and then 48 whole films. With its steps, r²SCAN+rVV10 relaxed 6 structures, and this is the lowest that keeps the phase. The others ended +0.00, +0.05, +0.05, +0.06 and +0.06 eV from it. No larger cell was searched, and no other phase unless the film fell into it. Every atom was free, with no symmetry. The other functionals' values are single points on that structure and on its crystal's. By our own marks, a film keeps its phase if at most a twentieth of its middle layers' bonds break, as few are new, and as vectors they lie within 0.35 Å of the crystal's on average. A bond that moves by over 1.2 Å counts as broken.", "known_errors": ["We have no measured energy for this sort of ending.", "The crystals' ionisation energies in HSE06, one-shot or self-consistent, against 9 from photoemission on oxides and GaN: 7% off on average (our mark is 10%), and 3 are too large in size; the changes between them are 71% off (mark 50%), and 24 of 27 go the right way. This missed our marks.", "A search with twice the effort, from another seed, found a lower form, by over 0.02 J/m², in 3 of 34 films with an ending or moved ions that keep their phase. The largest gain was 0.09 J/m², or 8% of their mean surface energy.", "The records give the forms so found, but a film with no such start may have missed as much.", "With hydrogen on the faces, the levels depend on which of several nearly tied arrangements is lowest. In 33 of our first 94 watered films with several forms, those within 0.1 eV of each other differed by over 0.5 eV in the vacuum's step, and by up to 1.9 eV, or 30% of an ionisation energy.", "In PBEsol, Quantum ESPRESSO's energies for each area differ from VASP's by 1.1% on average, in 82 of our bare films.", "On average over the 319 of our bare ZrO2 films that had both, one-shot HSE06 differs from self-consistent HSE06 by 0.2% in the energy for each area, +0.05 eV (+0.6%) in the ionisation energy and +0.12 eV (+2.4%) in the gap."], "thickness_at_the_crystal's_density_nm": 1.48, "r²SCAN+rVV10_phase": "Of the 53 bonds that its middle has as cut, it has broken 0, and it has made 0 new. As vectors they lie 0.04 Å from the crystal's. The coordination there is 6.8. So it keeps its phase.", "energies": {"about": "The film's energy over that of its crystal and the gases, for the area of its two faces, so it's their mean. The cell takes up 4 H2O, as free molecules at 0 K.", "surface_energy_J_per_m2": {"r²SCAN+rVV10": 0.433, "r²SCAN": 0.313, "PBEsol": 0.284, "LDA": 0.236, "one-shot HSE06": 0.357, "spread_as_percent_of_the_main_value": 45}, "the_compound's_usual_phase": "monoclinic (P2₁/c)", "the_film's_energy_over_that_phase's_crystal_and_the_gases_meV_per_cation": {"r²SCAN+rVV10": 158.4, "r²SCAN": 139.4, "PBEsol": 133.5, "LDA": 107.4, "one-shot HSE06": 164.3}, "its_own_crystal's_part_of_that_meV_per_cation": {"r²SCAN+rVV10": 34.8, "r²SCAN": 50.0, "PBEsol": 52.3, "LDA": 40.1, "one-shot HSE06": 62.4}, "coverage": "4.37 × (H2O taken up) per nm²", "energy_of_the_change_from_the_bare_film_eV": {"for": "the whole cell", "r²SCAN+rVV10": -6.603, "r²SCAN": -5.914, "PBEsol": -5.751, "LDA": -7.415, "one-shot HSE06": -5.075, "methods_agree_on_the_sign": "yes"}}, "r²SCAN+rVV10_stress": {"about": "The film's stress beyond its crystal's, as the mean of its two faces. It's positive where a face would shrink, and x is along the cell's first axis.", "surface_stress_N_per_m": {"xx": 2.92, "yy": 2.24, "xy": -0.36}}, "r²SCAN+rVV10_polarisation": {"the_crystal's_bound_charge_by_formal_charges": "0.91 e on each face of the cell (32 μC/cm²), positive on the bottom", "opposite_charge_of_the_moved_ions_e": 1, "cations'_mean_shift_against_the_anions_along_x_y_and_the_normal_A": {"in_the_crystal": [0.205, -0.115, -0.169], "in_the_film's_middle": [0.209, -0.122, -0.183]}, "about_that_shift": "The film's is the crystal's, plus the mean change in each middle cation's offset from the centre of the 8 anions that are its nearest in the unstrained crystal. ", "that_shift_in_the_middle_along_the_crystal's_as_percent_of_it": 105}, "levels_eV": {"the_top's_vacuum_over_the_bottom's": {"r²SCAN+rVV10": 0.48, "r²SCAN": 0.48, "PBEsol": 0.45, "LDA": 0.46}, "about_the_edges": "Against the vacuum beside each face. The film's own edges are its last filled and first empty levels, wherever in the film they lie. The crystal's edges are those of the bulk, placed by the mean potential at the middle layers' cations, so they leave out surface states and confinement.", "the_film's_own_edges": {"r²SCAN+rVV10": {"top": {"ionisation_energy": 6.65, "electron_affinity": 2.26}, "bottom": {"ionisation_energy": 6.17, "electron_affinity": 1.79}, "gap": 4.39}, "one-shot HSE06": {"top": {"ionisation_energy": 7.4, "electron_affinity": 1.8}, "bottom": {"ionisation_energy": 6.93, "electron_affinity": 1.33}, "gap": 5.6}}, "the_crystal's_edges": {"r²SCAN+rVV10": {"top": {"ionisation_energy": 6.58, "electron_affinity": 2.19}, "bottom": {"ionisation_energy": 6.1, "electron_affinity": 1.72}, "gap": 4.39}, "one-shot HSE06": {"top": {"ionisation_energy": 7.32, "electron_affinity": 1.72}, "bottom": {"ionisation_energy": 6.85, "electron_affinity": 1.24}, "gap": 5.6}}, "change_in_the_crystal's_ionisation_energy_from_the_bare_film_as_the_faces'_mean": {"r²SCAN+rVV10": -1.1, "one-shot HSE06": -1.11, "methods_agree_on_the_sign": "yes"}}, "r²SCAN+rVV10_structure": {"about": "Coordinations are Hoppe's effective ones, with their weighted bond lengths. An anion's charge is Bader's, with its hydrogens'. A face's anions are those down to 1.2 Å under its outer layer of cations.", "space_group_within_0.05_A": "P1", "its_cut_leaves_two_like_faces": false, "the_crystal": {"coordination": 6.8, "bond_A": 2.148, "bader_charge_e": 2.68, "anions": ["4 O on 3 cations at 2.12 Å, -1.33 e", "4 O on 4 cations at 2.19 Å, -1.35 e"]}, "layers_of_cations_from_the_top": {"coordination": [6.5, 6.7, 6.8, 6.7, 6.5], "bond_A": [2.143, 2.147, 2.148, 2.15, 2.167], "bader_charge_e": [2.67, 2.68, 2.68, 2.68, 2.67]}, "spacings_between_them_A": [2.966, 2.964, 2.957, 2.965], "their_changes_from_the_crystal's_percent": [0.0, -0.1, -0.3, 0.0], "each_face's_anions_and_any_foreign_ones_inside": {"top": ["4 O on 3 cations at 2.14 Å, -1.33 e", "2 O on 4 cations at 2.19 Å, -1.35 e", "1 OH on 1 cation at 2.08 Å, -0.69 e", "2 OH on 2 cations at 2.21 Å, -0.70 e", "1 OH2 on 1 cation at 2.32 Å, +0.02 e"], "bottom": ["4 O on 3 cations at 2.17 Å, -1.32 e", "2 O on 4 cations at 2.19 Å, -1.34 e", "3 OH on 2 cations at 2.25 Å, -0.71 e"]}, "cell_A": [[7.175, 0.0, 0.0], [3.572, 6.378, 0.0], [0.0, 0.0, 30.6]], "fractional_positions": {"H": "0.3406 0.5744 0.7706; 0.7465 0.5656 0.7650; 0.7890 0.7548 0.7535; 0.3175 0.3285 0.7446; 0.6623 0.1168 0.7429; 0.2004 0.9839 0.2461; 0.4965 0.6245 0.2308; 0.9290 0.5920 0.2294", "O": "0.8551 0.6011 0.7563; 0.4645 0.4712 0.7552; 0.2575 0.2563 0.7275; 0.7236 0.9884 0.7257; 0.3056 0.8670 0.7098; 0.8066 0.3132 0.7047; 0.1220 0.6551 0.6934; 0.6678 0.6903 0.6712; 0.5070 0.2669 0.6569; 0.1356 0.1747 0.6562; 0.9226 0.9502 0.6300; 0.3923 0.6516 0.6214; 0.9823 0.5415 0.6164; 0.4704 0.9924 0.6115; 0.8002 0.3341 0.5950; 0.3262 0.3610 0.5715; 0.7911 0.8610 0.5611; 0.1707 0.9504 0.5587; 0.5806 0.6329 0.5333; 0.0470 0.3418 0.5236; 0.6447 0.2263 0.5198; 0.1315 0.6761 0.5154; 0.4571 0.0211 0.4999; 0.9873 0.0449 0.4749; 0.4513 0.5412 0.4636; 0.8212 0.6410 0.4618; 0.2374 0.3135 0.4365; 0.7024 0.0289 0.4275; 0.3115 0.9083 0.4237; 0.7911 0.3619 0.4181; 0.1161 0.7067 0.4064; 0.6479 0.7318 0.3749; 0.1087 0.2298 0.3660; 0.4770 0.3239 0.3648; 0.8917 0.0035 0.3416; 0.3320 0.7431 0.3362; 0.9814 0.5975 0.3293; 0.4410 0.0492 0.3185; 0.7506 0.4047 0.3101; 0.3074 0.4187 0.2775; 0.7793 0.9126 0.2710; 0.0807 0.0572 0.2663; 0.4231 0.7300 0.2527; 0.8882 0.5169 0.2495", "Zr": "0.9959 0.9945 0.6898; 0.4765 0.5361 0.6892; 0.9870 0.4691 0.6873; 0.4581 0.0190 0.6812; 0.6583 0.6712 0.5948; 0.6450 0.1644 0.5921; 0.1387 0.2147 0.5873; 0.1304 0.7009 0.5855; 0.3211 0.3554 0.4973; 0.3099 0.8439 0.4945; 0.7985 0.8997 0.4922; 0.7868 0.3866 0.4882; 0.9839 0.0378 0.4016; 0.9687 0.5324 0.3987; 0.4605 0.5840 0.3947; 0.4474 0.0685 0.3907; 0.6279 0.2058 0.3032; 0.6486 0.7255 0.3008; 0.1096 0.2981 0.2994; 0.1165 0.7582 0.2948"}}, "run_times": ["a crystal's r²SCAN+rVV10 relaxation in VASP, with steps from PET-MAD, 2 runs (12 atoms): 274 to 1,361 s each on 16 vCPUs (AMD EPYC).", "a search of the faces with the learned potential PET-MAD, 5 runs (60 to 72 atoms): 288 to 1,430 s each on 16 vCPUs (AMD EPYC, Intel Xeon).", "a film's r²SCAN+rVV10 relaxation in VASP, with steps from PET-MAD, 9 runs (60 to 72 atoms): 631 to 2,165 s each on 16 vCPUs (AMD EPYC, Intel Xeon).", "relaxations with the learned potential PET-MAD, 2 runs (60 to 72 atoms): 47 to 103 s each on 8 vCPUs (AMD EPYC, Intel Xeon).", "a film's single points in VASP, in r²SCAN+rVV10, r²SCAN, PBEsol and the LDA, with Bader's charges by critic2, 2 runs (60 to 72 atoms): 1,208 to 2,123 s each on 16 vCPUs (AMD EPYC).", "a film's one-shot HSE06 single point in VASP, after one in r²SCAN+rVV10 (72 atoms): 1,316 s on 32 vCPUs (AMD EPYC).", "a crystal's single points in VASP, in r²SCAN+rVV10, r²SCAN, PBEsol and the LDA, with Bader's charges by critic2 (12 atoms): 209 s on 8 vCPUs (Intel Xeon).", "a crystal's one-shot HSE06 single point in VASP, after one in r²SCAN+rVV10, 3 runs (12 atoms): 171 to 297 s each on 8 vCPUs (AMD EPYC).", "a crystal's single points in VASP, in r²SCAN+rVV10, r²SCAN, PBEsol and the LDA, with Bader's charges by critic2, 2 runs (12 atoms): 179 to 240 s each on 16 vCPUs (AMD EPYC).", "a film's one-shot HSE06 single point in VASP, after one in r²SCAN+rVV10 (60 atoms): 1,203 s on 16 vCPUs (AMD EPYC).", "a molecule's r²SCAN+rVV10 relaxation in VASP, and its single points in the other functionals (3 atoms): 457 s on 16 vCPUs (AMD EPYC)."]}